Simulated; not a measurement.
{"formula": "CH6GeI3N3", "space_group": "P2_1/c", "property": "spin–orbit splittings at the band edges", "method": {"name": "r²SCAN with spin–orbit coupling", "program": "dft", "known_error": "In our tests on 11 semiconductors with no atom heavier than tellurium, r²SCAN's split-off energies were typically 5% under the measured ones (in Carrier and Wei, arXiv:cond-mat/0403409), while its gaps are usually too narrow, and its spin splittings have had only one test against measurement (Sakano et al., arXiv:1205.3005)."}, "notes": ["The bands, and so the gap, were made self-consistent with spin–orbit coupling, with no atom moved.", "The crystal has an inversion, which with time reversal keeps every level twofold, so no band's spins are split.", "Coordinates of k are in the reciprocal axes of the conventional cell.", "The remaining notes are on the crystal's structure and ground state.", "The gap in r²SCAN+rVV10 is typically 20 to 30% too narrow, by our tests."], "structure": {"cell": {"a": 9.112, "b": 7.24, "c": 17.824, "beta": 120.64}, "sites": [["Ge", "4e", 0.0302, 0.0979, 0.2605], ["C", "4e", 0.3233, 0.6911, 0.5811], ["N", "4e", 0.1692, 0.6692, 0.5707], ["N", "4e", 0.3415, 0.7169, 0.0218], ["N", "4e", 0.4586, 0.6188, 0.6503], ["H", "4e", 0.0667, 0.7298, 0.5201], ["H", "4e", 0.1564, 0.6189, 0.6199], ["H", "4e", 0.2373, 0.6801, 0.9648], ["H", "4e", 0.4483, 0.5683, 0.7002], ["H", "4e", 0.4554, 0.7171, 0.025], ["H", "4e", 0.4233, 0.1382, 0.8402], ["I", "4e", 0.1191, 0.158, 0.6549], ["I", "4e", 0.2028, 0.1785, 0.9097], ["I", "4e", 0.3115, 0.638, 0.8109]], "relaxed_in": "r²SCAN+rVV10", "starting_structure": "a measured one from the Crystallography Open Database"}, "values": {"r²SCAN_gap_without_the_coupling_eV": 2.85, "r²SCAN_gap_with_the_coupling_eV": 2.75, "valence_top_at": "near k = (0.35, 0, −0.37)", "conduction_bottom_at": "Γ", "valence_spin_splitting_meV": 0, "valence_spin_splitting_coefficient_α_eV_Å": 0, "conduction_spin_splitting_meV": 0, "conduction_spin_splitting_coefficient_α_eV_Å": 0}, "ground_state": {"method": "r²SCAN+rVV10", "program": "dft", "energy_above_hull_meV_per_atom": 30, "magnetic_order": "none"}, "notes_on_the_results": {"notes": ["Without the coupling, neither edge is a threefold level that lies clear of the other bands, so no split-off energy is given."]}, "run_times": {"this_property": ["r²SCAN single point (56 atoms, 12 k-points): 20 s on 4 vCPUs (AMD EPYC 9R45).", "r²SCAN single point (56 atoms, 48 k-points): 22 s on 16 vCPUs (AMD EPYC).", "r²SCAN single point with band energies, 2 runs (56 atoms, 12 k-points): 21 s (bands at 21 k-points) and 27 s (bands at 46 k-points) on 16 vCPUs.", "r²SCAN+SOC single point with band energies (56 atoms, 12 k-points, with a search for the band edges over many further k-points): 41 s on 16 vCPUs (AMD EPYC).", "Together these used 31 vCPU-minutes."]}}